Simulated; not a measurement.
{"formula": "SrCuCrSe3", "space_group": "P2_1/m", "property": "effective masses", "method": {"name": "r²SCAN without spin–orbit coupling or phonons, as the bare bands' conductivity masses, averaged over each edge's carriers at 300 K", "program": "The DFT code and BoltzTraP2 26.3.1", "known_error": "We have no test on magnets, whose masses depend strongly on the functional."}, "notes": ["A carrier's mass is the harmonic mean over directions.", "The distance to the next band is the least at one k-point, among the states within 0.1 eV of the edge.", "The moments are held in their order, which a real crystal may have lost at 300 K. Another order, even of nearly the same energy, can halve or double a heavy mass.", "The remaining notes are on the crystal's structure and ground state.", "r²SCAN can choose the wrong magnetic order, or give one to a crystal that really has none."], "caution": "Some of these results are doubtful; see the notes after them.", "structure": {"cell": {"a": 7.891, "b": 3.911, "c": 8.827, "beta": 105.72}, "sites": [["Sr", "2e", 0.2026, 0.25, 0.2572], ["Cu", "2e", 0.0754, 0.25, 0.585], ["Cr", "2e", 0.6697, 0.25, 0.153], ["Se", "2e", 0.1193, 0.25, 0.8694], ["Se", "2e", 0.5474, 0.25, 0.8554], ["Se", "2e", 0.7501, 0.25, 0.4574]], "relaxed_in": "r²SCAN", "starting_structure": "a calculated one from the Open Quantum Materials Database"}, "values": {"electron_mass_mₑ": 2.4, "electron_masses_by_direction_mₑ": {"along b": 0.97, "at 3° from c": 4.6, "at 3° from the normal to the bc plane": 33}, "electron_density_of_states_mass_mₑ": 5.2, "effective_density_of_conduction_states_at_300_K_per_cm3": 3e+20, "distance_to_the_next_conduction_band_of_its_spin_eV": 0.0, "hole_mass_mₑ": 0.9, "hole_masses_by_direction_mₑ": {"along b": 0.32, "at 4° from the normal to the bc plane": 4.5, "at 4° from c": 38}, "hole_density_of_states_mass_mₑ": 2.3, "effective_density_of_valence_states_at_300_K_per_cm3": 8.7e+19, "distance_to_the_next_valence_band_of_its_spin_eV": 0.01}, "ground_state": {"method": "r²SCAN", "program": "dft", "energy_above_hull_meV_per_atom": 40, "magnetic_order": "antiferromagnetic"}, "notes_on_the_results": {"notes": ["The gap of these bands, 0.43 eV, is well under HSE06's, 1.04, but HSE06 can overstate the gaps of such compounds, so either may be the nearer.", "The real crystal may be a metal, without these band edges.", "The magnetic cell is twice as large as the crystal's primitive cell. That folds the bands, so the next band can be the same one, brought from another wavevector.", "The remaining notes are on the crystal's structure and ground state.", "Without a U, the gap in r²SCAN of a compound with moments on an open d shell can be several times too narrow."]}, "run_times": {"this_property": ["r²SCAN single point with band energies, 7 runs (24 atoms, 80 k-points, spin-polarised): from 28 s (bands at 1 k-point) to 4.0 min (bands at 320 k-points) on 16 vCPUs (AMD EPYC), summing to 14 min.", "BoltzTraP2, band interpolation and Boltzmann transport (24 atoms, 14 bands, 750 irreducible k-points): 27 s on 4 vCPUs (AMD EPYC).", "Together these used 3.8 vCPU-hours."]}}